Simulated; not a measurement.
{"series": "Core levels after a step on bare β-Ga₂O₃(010): MCl₄ dissociates at its bond to Cl", "what_changes": "the central atom M", "about": "These values are gathered from the members' own records, and the series may have further members that aren't given here. A pair of members is compared in the methods that have both. The methods disagree on it if two put it in opposite orders, each by more than any stated margin, and it's otherwise too close to tell if one is within that margin. Signs are counted likewise. A percentage is null where the mean size is within the margin. Agreement between methods doesn't show that they're right.", "quantities": [{"quantity": "Cl 2p3/2 binding energy from the clean face's vacuum level, in eV", "methods_and_checks": ["Plane-wave PAW DFT in VASP 6.6.1, as the difference of total energies with and without a core hole, corrected on a surface for the hole's periodic images. Each functional takes the same structure, which r²SCAN+rVV10 in our DFT code relaxed, mostly from a learned potential's proposal. Each element's binding energies are tied to one measured line, so the functionals' agreement on their size shows little, and it's their changes between members that test them. The runs have a frozen core, and on our test molecules r²SCAN's 2p shifts of Al, Si, P and S were on average 6 to 7% larger than all-electron PySCF's, by up to 0.6 eV, and some metals' were off by as large a share or more. A small shift whose initial- and final-state parts nearly cancel can be off by a larger one. A member with unlike atoms of an element gives the sort that its note names. Unless the quantity names an element, that atom can be of another element from one member to the next, as the one that binds comes first. Outside metals each face has its own zero, its vacuum level, so a change of binding energy between faces includes that of their potentials, and spectra wouldn't show it as it stands. Members can differ in their site and coverage, and their own records have the known errors."], "members": [{"member": "Hf", "note": "2p3/2 of Cl, bonded to 2 Ga of the surface; its own record has a doubt; its sort is unchecked against measurements", "r²SCAN": 205.39, "HSE06": 205.41, "PBEsol": 205.36}, {"member": "Ti", "note": "2p3/2 of Cl, bonded to 2 Ga of the surface; its own record has a doubt; its sort is unchecked against measurements", "r²SCAN": 205.37, "HSE06": 205.39, "PBEsol": 205.34}], "agreement": {"margin": 0.1, "all methods": {"on_each_member's_sign": {"agree": 2, "disagree": 0}, "on_each_pair's_order": {"agree": 0, "disagree": 0, "too_close_to_tell": 1}}, "HSE06 against r²SCAN": {"on_each_member's_sign": {"agree": 2, "disagree": 0}, "on_each_pair's_order": {"agree": 0, "disagree": 0, "too_close_to_tell": 1}, "mean_difference": 0.02, "mean_absolute_difference_as_percent_of_the_mean_size": 0.0, "mean_absolute_difference_in_changes_between_members_as_percent_of_their_mean_size": null}, "PBEsol against r²SCAN": {"on_each_member's_sign": {"agree": 2, "disagree": 0}, "on_each_pair's_order": {"agree": 0, "disagree": 0, "too_close_to_tell": 1}, "mean_difference": -0.03, "mean_absolute_difference_as_percent_of_the_mean_size": 0.0, "mean_absolute_difference_in_changes_between_members_as_percent_of_their_mean_size": null}}}, {"quantity": "shift from the substrate's own line, of a surface atom that the species has changed, in eV", "methods_and_checks": ["Plane-wave PAW DFT in VASP 6.6.1, as the difference of total energies with and without a core hole, corrected on a surface for the hole's periodic images. Each functional takes the same structure, which r²SCAN+rVV10 in our DFT code relaxed, mostly from a learned potential's proposal. Each element's binding energies are tied to one measured line, so the functionals' agreement on their size shows little, and it's their changes between members that test them. The runs have a frozen core, and on our test molecules r²SCAN's 2p shifts of Al, Si, P and S were on average 6 to 7% larger than all-electron PySCF's, by up to 0.6 eV, and some metals' were off by as large a share or more. A small shift whose initial- and final-state parts nearly cancel can be off by a larger one. A member with unlike atoms of an element gives the sort that its note names. Unless the quantity names an element, that atom can be of another element from one member to the next, as the one that binds comes first. Outside metals each face has its own zero, its vacuum level, so a change of binding energy between faces includes that of their potentials, and spectra wouldn't show it as it stands. Members can differ in their site and coverage, and their own records have the known errors."], "members": [{"member": "Hf", "note": "2p3/2 of surface Ga bonded to 3 O, and to Cl of the species; the mean of 2 at 0.17 and 2 at 0.65 in r²SCAN; its own record has a doubt; its sort is unchecked against measurements", "r²SCAN": 0.41, "HSE06": 0.41, "PBEsol": 0.41}, {"member": "Ti", "note": "2p3/2 of surface Ga bonded to 3 O, and to Cl of the species; the mean of 2 at 0.08 and 2 at 0.64 in r²SCAN; its own record has a doubt; its sort is unchecked against measurements", "r²SCAN": 0.36, "HSE06": 0.36, "PBEsol": 0.35}], "agreement": {"margin": 0.1, "all methods": {"on_each_member's_sign": {"agree": 2, "disagree": 0}, "on_each_pair's_order": {"agree": 0, "disagree": 0, "too_close_to_tell": 1}}, "HSE06 against r²SCAN": {"on_each_member's_sign": {"agree": 2, "disagree": 0}, "on_each_pair's_order": {"agree": 0, "disagree": 0, "too_close_to_tell": 1}, "mean_difference": 0.0, "mean_absolute_difference_as_percent_of_the_mean_size": 0.0, "mean_absolute_difference_in_changes_between_members_as_percent_of_their_mean_size": null}, "PBEsol against r²SCAN": {"on_each_member's_sign": {"agree": 2, "disagree": 0}, "on_each_pair's_order": {"agree": 0, "disagree": 0, "too_close_to_tell": 1}, "mean_difference": -0.005, "mean_absolute_difference_as_percent_of_the_mean_size": 1.3, "mean_absolute_difference_in_changes_between_members_as_percent_of_their_mean_size": null}}}]}